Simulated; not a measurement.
{"formula": "YRh3C", "space_group": "Pm-3m", "property": "surface energy and work function", "of": {"face": "(1 0 0)", "terminations": ["Rh2C, with YRh at 2.07 Å beneath it as cut", "YRh, with Rh2C at 2.08 Å beneath it as cut"]}, "method": {"name": "r²SCAN on a slab", "program": "dft", "known_error": "In our r²SCAN tests, work functions were 0.2 eV too low on average and up to 0.7 (37 faces of 16 crystals), and five elements' mean surface energies within 21% of measurement; compounds' are untested."}, "notes": ["The surface stress is rough: in our test on one face of a metal, it went from 0.8 to 1.9 N/m with the mesh and the thickness.", "The cut breaks 23.2 Rh–Rh (2.94 Å), 23.2 Y–Rh (2.94 Å) and 5.8 Rh–C (2.08 Å) bonds per nm², for the two new faces together.", "The slab's two sides differ, so its energy and stress are their means, and any pair of numbers is in the order of the terminations.", "The slab is bare and stoichiometric. A learned potential (PET-OMat) chose its cut and starting positions, from which r²SCAN relaxed it, with its middle held. A reconstruction may have been missed, and no other thickness was tried."], "structure": {"cell": {"a": 4.151}, "sites": [["Y", "1a", 0, 0, 0], ["Rh", "3c", 0, 0.5, 0.5], ["C", "1b", 0.5, 0.5, 0.5]], "relaxed_in": "r²SCAN", "starting_structure": "a calculated one from the Materials Project", "slab": {"atoms": 20, "thickness_A": 16.6, "surface_cell": {"a": 4.15, "b": 4.15, "gamma": 90.0}}}, "values": {"mean_surface_energy_J_per_m2": 1.87, "work_function_eV": [5.26, 3.63], "mean_tensile_surface_stress_averaged_over_directions_N_per_m": 3.5, "outer_atoms_move_out_from_slab_middle_A": [{"Rh": -0.1, "C": 0.06}, {"Y": 0.01, "Rh": -0.07}]}, "ground_state": {"method": "r²SCAN", "program": "dft", "energy_above_hull_meV_per_atom": 8, "magnetic_order": "none"}, "run_times": {"this_property": ["The learned potential PET-OMat, first guess at the structure, which DFT may not use (5 atoms): 13 s on 4 vCPUs (Intel Xeon).", "The learned potential PET-OMat, screening and relaxations of candidate slabs, 3 runs (at most 112 atoms): from 27 s (1 face) to 85 s (7 faces) on 16 vCPUs (Intel Xeon), summing to 2.4 min.", "r²SCAN relaxation in a fixed cell, 5 runs (cell with vacuum): from 22 s (20 atoms, 81 k-points, 6 steps) to 98 s (60 atoms, 28 k-points, 7 steps) on 16 vCPUs (AMD EPYC), summing to 4.2 min.", "r²SCAN single point, 7 runs: from 19 s (20 atoms, 196 k-points, cell with vacuum) to 96 s (60 atoms, 60 k-points, cell with vacuum) on 16 vCPUs (AMD EPYC), summing to 5.5 min.", "r²SCAN single point, 3 runs (5 atoms): from 13 s (3,136 k-points) to 33 s (3,220 k-points) on 4 vCPUs (AMD EPYC), summing to 72 s.", "Together these used 3.3 vCPU-hours.", "These runs were for 5 cuts of its faces together."]}}